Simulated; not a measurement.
{"formula": "K3SmGa3B12S12I", "space_group": "P6_322", "property": "relaxed structure and ground state", "method": {"name": "r²SCAN0", "program": "our DFT code", "in_general": "The crystal is relaxed with density functional theory in our DFT code, a plane-wave PAW code, using r²SCAN0, a hybrid of r²SCAN with a quarter of exact exchange, with spin. DFT starts from a learned potential's guess (PET-MAD or PET-OMat) where that lies near the starting structure, and from the starting structure too where the guess goes far. A few collinear magnetic orders are tried wherever a moment survives, and the relaxation keeps the starting symmetry unless such an order lowers it. All this is at 0 K, for perfectly ordered crystals, without zero-point energy, spin–orbit coupling, a Hubbard U or long-range dispersion forces. Here r²SCAN relaxes each crystal first and searches its magnetic orders. r²SCAN0 then relaxes it again on a coarser k-mesh, and its energy is corrected to the usual mesh by the change that r²SCAN shows between the two. In HSE06, where we tested it, that leaves an error of about 2 meV per atom in an insulator, and up to 20 in a metal. Where both functionals give a crystal no moments and a gap of over 0.15 eV, and r²SCAN shows that the coarser mesh displaces its structure, that is corrected in the same way.", "caveats": ["Sm's empty 4f level may really lie below the conduction band, and narrow the gap.", "r²SCAN0 is meant for wide gaps. In our tests, those that it put under 5 eV were 0.8 eV too wide on average.", "Holding 4f in the core can leave false steps in formation energy against La and Lu, which keep it in the valence. We haven't measured them in r²SCAN0. A frozen 4f shell overstates the lanthanides' contraction. In our r²SCAN tests against measured cells, insulators' volumes were typically 2% too large with Pr or Nd and 1 to 2% too small with Dy to Tm, against 0.5% too large with Y, La or Lu.", "Spin–orbit coupling, which is left out, may narrow this gap. In our tests on 207 iodides, pooled over methods from PBE and r²SCAN to hybrids and G₀W₀, it took 0.2 eV off the gap in the median, and up to 0.5.", "Our PAW files hold the 4f electrons of Sm in the core, as those of a trivalent ion, so its 4f moments and levels are left out unless a method treats that shell by name."]}, "notes": ["Sm is calculated as trivalent, with its 4f electrons held in the core, so their moment and levels are left out. Its PAW file is pslibrary's, regenerated by Quantum ESPRESSO 7.5's atomic code with an added f projector that was set by agreement with VASP."], "values": {"volume_Å3_per_atom": 20.9, "density_g_per_cm3": 2.78, "band_gap_eV": 4.32, "least_direct_gap_eV": 4.32, "magnetic_order_without_4f_moments": "none"}, "structure": {"cell": {"a": 12.882, "c": 9.307}, "sites": [["K", "6g", 0.7824, 0, 0], ["Sm", "2c", "1/3", "2/3", 0.25], ["Ga", "6g", 0.4602, 0, 0], ["B", "12i", 0.2045, 0.5365, 0.7841], ["B", "12i", 0.2528, 0.5888, 0.607], ["S", "12i", 0.0666, 0.3937, 0.8212], ["S", "12i", 0.159, 0.5074, 0.4479], ["I", "2b", 0, 0, 0.25]], "relaxed_in": "r²SCAN0", "starting_structure": "a measured one from the Crystallography Open Database", "before_relaxation": {"space_group": "P6_322", "cell": {"a": 12.921, "c": 9.318}, "sites": [["K", "6g", 0.7851, 0, 0], ["Sm", "2c", "1/3", "2/3", 0.25], ["Ga", "6g", 0.4618, 0, 0], ["B", "12i", 0.2034, 0.5358, 0.7832], ["B", "12i", 0.2504, 0.5879, 0.6062], ["S", "12i", 0.0645, 0.393, 0.8205], ["S", "12i", 0.1592, 0.5067, 0.4459], ["I", "2b", 0, 0, 0.25]]}}, "measured": ["Measured at an unlisted temperature: a = 12.921 Å and c = 9.318 Å (Guo et al., Chemical Communications, 2009; COD 7104623). The relaxed volume is 0.7% smaller. In the measured cell, the relaxed fractional coordinates put every atom within 0.04 Å of its measured place."], "notes_on_the_results": {"notes": ["Relaxed K₃SmGa₃B₁₂S₁₂I: space group P6_322, 64 atoms in the primitive cell, 20.90 Å³ per atom, 2.78 g/cm³", "Neighbours: K has 4 S (2 at 3.27 and 2 at 3.59 Å) and 2 I at 3.64 Å [2 more S at 4.01 Å]. Sm has 6 S at 2.83 Å [SmS₆ octahedron, angles 82 to 102°]. Ga has 4 S (2 at 2.23 and 2 at 2.34 Å) [GaS₄ tetrahedron, angles 104 to 117°]. B1 and B2 have 5 B at 1.76 to 1.81 Å and 1 S at 1.84 to 1.87 Å. S1 has 1 B at 1.84 Å, 1 Ga at 2.23 Å (B–S–Ga 97°) and 1 K at 3.59 Å. S2 has 1 B at 1.87 Å, 1 Ga at 2.34 Å (B–S–Ga 97°), 1 Sm at 2.83 Å and 1 K at 3.27 Å. I has 6 K at 3.64 Å.", "Formation energy: −0.988 eV per atom, from bcc K (space group Im-3m), rhombohedral Sm (space group R-3m), α-Ga (space group Cmce), α-rhombohedral B (space group R-3m), orthorhombic S₈ (space group Fddd) and solid I₂ (space group Cmce).", "Holding 4f in the core can leave false steps in formation energy against La and Lu, which keep it in the valence. We haven't measured them in r²SCAN0. A frozen 4f shell overstates the lanthanides' contraction. In our r²SCAN tests against measured cells, insulators' volumes were typically 2% too large with Pr or Nd and 1 to 2% too small with Dy to Tm, against 0.5% too large with Y, La or Lu. Sm's empty 4f level may really lie below the conduction band, and narrow the gap.", "Magnetism: no moments. Sm's 4f moment is left out, since its 4f electrons are held in the core.", "r²SCAN had relaxed the crystal to 21.10 Å³ per atom.", "Band gap (r²SCAN0): 4.32 eV, direct, at Γ. Spin–orbit coupling, which is left out, may narrow this gap. In our tests on 207 iodides, pooled over methods from PBE and r²SCAN to hybrids and G₀W₀, it took 0.2 eV off the gap in the median, and up to 0.5. On this structure r²SCAN's gap is 2.76 eV, and direct. r²SCAN0 is meant for wide gaps. In our tests, those that it put under 5 eV were 0.8 eV too wide on average."]}, "run_times": {"this_calculation": ["The learned potential PET-OMat, first guess at the structure, which DFT may not use (64 atoms): 14 s on 4 vCPUs (Intel Xeon).", "Our DFT code, r²SCAN single point, 3 runs (64 atoms): from 21 s (12 k-points, spin-polarised) to 68 s (36 k-points) on 16 vCPUs, summing to 2.1 min.", "Our DFT code, r²SCAN single point (64 atoms, 2×2×2 k-mesh): 22 s on 4 vCPUs (AMD EPYC).", "Our DFT code, r²SCAN relaxation (64 atoms, 12 k-points, 6 steps): 22 s on 16 vCPUs (AMD EPYC).", "Our DFT code, r²SCAN0 relaxation (64 atoms, 2×2×2 k-mesh, 5 steps): 17 min on 32 vCPUs (AMD EPYC).", "Our DFT code, r²SCAN single point with band energies, 2 runs (64 atoms, 12 k-points): 17 s (bands at 3 k-points) and 46 s (bands at 28 k-points) on 16 vCPUs (AMD EPYC).", "Our DFT code, r²SCAN0 single point with band energies (64 atoms, 2×2×2 k-mesh, bands at 1 k-point): 7.0 min on 32 vCPUs (AMD EPYC).", "Together these used 14 vCPU-hours."]}}